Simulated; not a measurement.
{"material": "amorphous Hf₄₉Ti₂₆Al₁₈Sc₇ oxide", "family": "amorphous high-κ oxides", "design": {"base": "Hf", "second": "Al", "second_percent": 18, "third": "Ti", "third_percent": 26, "fourth": "Sc", "fourth_percent": 7, "nitrogen": 0}, "nominal_atomic_percent": {"Al": 6.26, "Hf": 17.04, "O": 65.22, "Sc": 2.43, "Ti": 9.04}, "method": "One cell of this glass, which learned potentials quenched from the melt and DFT then relaxed. One cell's values scatter about the glass's. Springs kept the hot anions from pairing. So fast a quench leaves more disorder than a real glass has, and the composition may really crystallise or unmix. VASP then calculated the cells in r²SCAN+rVV10 at one k-point, without spin. A cell counts as relaxed if no force is over 0.15 eV/Å. A learned potential proposes how the ions follow a strain or a field, and directions in which it slides are pinned. That can leave one cell's modulus a fifth too high. The moduli are Voigt's averages, an upper bound. Neighbours are counted within 1.32 times the cation's usual distance to its three nearest anions, and their means are over the cations. The mean bond length averages each kind of bond's median. The formation energy is from the elements' crystals and molecules, whose runs had their own cutoff and k-meshes, with no correction. The electrons' responses are plain r²SCAN's. The spectrum is of independent electrons on a finer mesh, with the empty bands raised by HSE06's shift. Tauc's line is fitted where α is 30,000 to 200,000 per cm, and no gap is given where it ends well below the cells' lowest transitions. The index is at 633 nm, from ε∞ in a finite field, with that spectrum's dispersion.", "check_against_measurements": {"summary": "Against measurements on dense films and bulk glasses of oxides and oxynitrides, this method's mean error, and its root-mean-square error in a change, were: density 1% low and 5% (45 cases); Young's modulus 18% low and 21% (29 cases); index 1% high and 3% (34 cases); dielectric constant κ 3% low and 37% (76 cases); Tauc gap 13% low and 23% (31 cases, and 1 with no value). Over amorphous materials of all sorts, they were 1% high and 2% for 50 bond lengths, and 1% high and 13% for 53 coordination numbers. No formation energy or thermal conductivity was compared.", "properties": {"density": {"bar": "met", "least_change_taken_as_resolved": "12%"}, "Young's modulus": {"bar": "missed, with an error in a change of 21% (23% among films), against a bar of 11% and 64% for predicting no change", "least_change_taken_as_resolved": "26%"}, "refractive index": {"bar": "missed, with an error in a change of 4.1% among films, against a bar of 3.5% and 19% for predicting no change", "least_change_taken_as_resolved": "7%"}, "dielectric constant κ": {"bar": "missed, with an error in a change of 37% (45% among films), against a bar of 15% and 90% for predicting no change", "least_change_taken_as_resolved": "57%"}, "Tauc gap": {"bar": "missed, with an error in a change of 23%, against a bar of 9% and 39% for predicting no change", "least_change_taken_as_resolved": "26%"}, "mean bond length": {"bar": "missed, with an error in a change of 2.7% among films, against a bar of 2% and 22% for predicting no change", "least_change_taken_as_resolved": "4%"}, "mean coordination number": {"bar": "missed, with an error in a change of 13% (15% among films), against a bar of 10% and 69% for predicting no change", "least_change_taken_as_resolved": "17%"}}}, "atoms_in_the_cell": {"Al": 7, "Hf": 17, "O": 67, "Sc": 3, "Ti": 9}, "density_g_per_cm3": 6.72, "youngs_modulus_gpa": 157.455, "mean_coordination": 5.944, "mean_bond_length_angstrom": 2.016, "formation_energy_ev_per_atom": -3.55, "bulk_modulus_gpa": 123.675, "shear_modulus_gpa": 61.133, "failures": [], "structure_from_the_learned_potential": {"cubic_cell_side_angstrom": 10.63, "positions_angstrom": {"Al": [[7.539, 4.865, 0.043], [2.88, 4.701, 0.294], [10.352, 5.835, 0.959], [8.682, 5.963, 3.891], [2.774, 9.62, 2.118], [4.258, 9.646, 10.448], [5.455, 6.24, 9.497]], "Hf": [[3.876, 2.3, 1.538], [7.273, 9.11, 4.45], [6.845, 0.949, 6.543], [4.854, 0.552, 3.937], [9.706, 3.743, 5.735], [10.464, 8.233, 2.921], [7.901, 8.57, 8.43], [10.05, 0.365, 5.954], [6.939, 3.566, 3.572], [9.524, 2.243, 8.957], [2.358, 5.469, 3.285], [5.187, 6.114, 4.949], [4.236, 2.223, 9.004], [4.991, 8.722, 7.129], [10.375, 9.784, 0.329], [2.094, 7.488, 10.242], [9.971, 7.642, 6.115]], "O": [[1.611, 5.749, 0.911], [4.354, 6.607, 3.102], [3.278, 1.756, 3.426], [1.323, 7.518, 6.253], [3.672, 0.217, 1.179], [6.298, 7.748, 5.618], [9.46, 5.78, 5.514], [2.345, 1.462, 8.238], [5.67, 2.07, 2.602], [9.661, 6.392, 2.478], [7.2, 0.508, 0.407], [5.606, 4.811, 6.569], [8.082, 3.055, 10.181], [8.808, 7.767, 4.288], [5.069, 1.821, 5.576], [8.777, 9.188, 6.662], [1.003, 4.058, 3.749], [3.776, 5.927, 9.994], [2.381, 2.793, 5.715], [1.473, 9.462, 9.864], [6.412, 10.272, 2.952], [6.508, 4.858, 9.127], [8.605, 1.055, 7.574], [3.298, 9.771, 6.718], [6.225, 6.303, 0.483], [9.244, 7.094, 7.94], [8.81, 4.07, 7.692], [0.203, 7.68, 0.618], [0.72, 10.035, 7.332], [3.428, 3.81, 7.686], [3.476, 9.646, 3.73], [3.617, 8.543, 9.036], [0.483, 3.558, 9.101], [9.085, 5.682, 10.308], [10.228, 4.057, 1.258], [10.201, 0.93, 10.194], [6.968, 5.6, 4.024], [3.432, 4.264, 1.934], [2.943, 3.04, 10.387], [5.689, 10.088, 5.487], [4.246, 0.279, 9.209], [7.011, 4.153, 1.601], [3.148, 5.235, 5.142], [6.77, 7.948, 2.621], [6.512, 9.99, 7.853], [1.361, 6.376, 8.777], [1.042, 9.698, 2.022], [8.1, 0.299, 5.033], [9.061, 9.522, 2.034], [1.54, 7.297, 3.493], [10.153, 2.063, 4.621], [5.064, 4.042, 4.269], [6.041, 2.389, 7.939], [0.869, 1.834, 2.378], [8.564, 9.086, 10.193], [8.303, 2.112, 2.395], [0.03, 2.158, 7.019], [7.578, 3.045, 5.732], [6.149, 7.506, 8.486], [5.336, 2.436, 0.098], [4.067, 7.058, 6.536], [0.753, 4.666, 6.793], [5.762, 8.914, 0.447], [10.629, 9.218, 4.767], [1.413, 0.492, 5.057], [3.447, 8.3, 1.086], [8.958, 4.15, 3.77]], "Sc": [[10.182, 5.409, 8.578], [2.034, 9.189, 5.212], [2.375, 6.042, 6.973]], "Ti": [[5.377, 7.384, 1.7], [7.117, 2.243, 0.945], [10.035, 2.962, 2.574], [7.301, 9.633, 1.303], [6.883, 3.957, 7.466], [1.565, 3.09, 7.607], [1.502, 2.018, 4.1], [2.263, 10.215, 8.232], [4.065, 3.446, 5.763]]}}, "structure_relaxed_by_dft": {"cubic_cell_side_angstrom": 10.63, "positions_angstrom": {"Al": [[7.539, 4.853, 0.039], [2.88, 4.705, 0.304], [10.352, 5.843, 0.967], [8.68, 5.958, 3.893], [2.765, 9.611, 2.132], [4.255, 9.645, 10.456], [5.463, 6.237, 9.499]], "Hf": [[3.863, 2.3, 1.54], [7.28, 9.113, 4.443], [6.853, 0.949, 6.54], [4.856, 0.541, 3.926], [9.719, 3.753, 5.733], [10.459, 8.238, 2.925], [7.896, 8.578, 8.421], [10.054, 0.366, 5.948], [6.94, 3.556, 3.577], [9.521, 2.254, 8.949], [2.347, 5.471, 3.283], [5.187, 6.118, 4.938], [4.243, 2.231, 9.007], [5.001, 8.725, 7.12], [10.38, 9.792, 0.333], [2.092, 7.495, 10.248], [9.955, 7.647, 6.113]], "O": [[1.612, 5.758, 0.922], [4.346, 6.599, 3.093], [3.291, 1.767, 3.438], [1.306, 7.505, 6.253], [3.678, 0.209, 1.202], [6.297, 7.751, 5.611], [9.453, 5.777, 5.519], [2.34, 1.467, 8.245], [5.674, 2.073, 2.599], [9.661, 6.394, 2.487], [7.165, 0.502, 0.413], [5.598, 4.812, 6.56], [8.079, 3.048, 10.18], [8.804, 7.761, 4.288], [5.083, 1.825, 5.554], [8.757, 9.196, 6.649], [1.002, 4.055, 3.775], [3.785, 5.933, 10.014], [2.394, 2.779, 5.725], [1.464, 9.464, 9.866], [6.411, 10.264, 2.945], [6.511, 4.856, 9.12], [8.611, 1.056, 7.567], [3.301, 9.775, 6.728], [6.248, 6.295, 0.48], [9.24, 7.1, 7.942], [8.813, 4.071, 7.692], [0.199, 7.683, 0.623], [0.723, 10.034, 7.324], [3.43, 3.807, 7.689], [3.469, 9.642, 3.744], [3.612, 8.549, 9.04], [0.484, 3.562, 9.102], [9.094, 5.666, 10.312], [10.247, 4.066, 1.28], [10.186, 0.935, 10.191], [6.968, 5.59, 4.029], [3.41, 4.259, 1.949], [2.945, 3.046, 10.389], [5.697, 10.091, 5.485], [4.235, 0.286, 9.229], [7.01, 4.143, 1.599], [3.152, 5.226, 5.134], [6.769, 7.933, 2.621], [6.509, 9.996, 7.854], [1.372, 6.378, 8.78], [1.033, 9.706, 2.029], [8.108, 0.305, 5.025], [9.052, 9.516, 2.03], [1.546, 7.312, 3.492], [10.168, 2.066, 4.618], [5.062, 4.047, 4.26], [6.045, 2.393, 7.933], [0.899, 1.855, 2.37], [8.574, 9.096, 10.181], [8.312, 2.097, 2.389], [0.027, 2.165, 7.018], [7.584, 3.047, 5.728], [6.148, 7.503, 8.479], [5.331, 2.45, 0.097], [4.048, 7.079, 6.501], [0.755, 4.667, 6.799], [5.756, 8.894, 0.44], [10.623, 9.219, 4.778], [1.416, 0.485, 5.048], [3.437, 8.303, 1.089], [8.96, 4.144, 3.769]], "Sc": [[10.19, 5.42, 8.579], [2.036, 9.179, 5.231], [2.377, 6.042, 6.969]], "Ti": [[5.379, 7.371, 1.696], [7.112, 2.238, 0.952], [10.041, 2.948, 2.575], [7.301, 9.621, 1.289], [6.885, 3.961, 7.452], [1.566, 3.085, 7.613], [1.514, 2.024, 4.112], [2.27, 10.224, 8.242], [4.076, 3.445, 5.75]]}}, "run_times": ["melt and quench on the learned potential PET-MAD-S 1.6 (with VASP's single points, to correct its pressure), 6 runs (98 to 103 atoms): 6,784 to 7,699 s each on 4 vCPUs (AMD EPYC).", "r²SCAN+rVV10 relaxation in VASP, 6 runs (98 to 103 atoms): 828 to 2,090 s each on 16 vCPUs (AMD EPYC, Intel Xeon).", "r²SCAN response to a field in VASP, 4 runs (98 to 103 atoms): 935 to 2,497 s each on 16 vCPUs (AMD EPYC, Intel Xeon).", "r²SCAN+rVV10 force constants in VASP, 4 runs (98 to 103 atoms): 772 to 1,124 s each on 16 vCPUs (AMD EPYC).", "r²SCAN+rVV10 elastic constants in VASP, 6 runs (98 to 103 atoms): 1,103 to 4,083 s each on 16 vCPUs (AMD EPYC, Intel Xeon).", "HSE06 levels in VASP, 4 runs (98 to 103 atoms): 168 to 290 s each on 16 vCPUs (AMD EPYC, Intel Xeon).", "r²SCAN optical spectrum in VASP, 4 runs (98 to 103 atoms): 540 to 622 s each on 16 vCPUs (AMD EPYC, Intel Xeon)."]}